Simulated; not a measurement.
{"formula": "KLi3GeO4", "space_group": "P-1", "property": "Bader charges", "method": {"name": "r²SCAN, with Bader's analysis of the density", "program": "our DFT code", "known_error": "In our tests on over 100 crystals, our DFT code's and VASP's mean charges of an element differed by 0.01 e in the median, and by about 0.3 e at most, in perchlorates, where our DFT code's match a calculation with all the electrons."}, "notes": ["A Bader charge is not an oxidation state: in a salt it's usually smaller, and in an alloy it also counts how the atoms share the space.", "Our own script averages the atoms' charges, and gives any maximum of the density on a bond between two like atoms of a non-metal or metalloid to those atoms.", "The remaining notes are on the crystal's structure and ground state.", "The gap in r²SCAN is typically 20 to 30% too narrow, by our tests."], "structure": {"cell": {"a": 5.83, "b": 7.447, "c": 9.889, "alpha": 83.47, "beta": 76.48, "gamma": 79.65}, "sites": [["K", "2i", 0.0014, 0.3836, 0.3845], ["K", "2i", 0.0414, 0.1412, 0.128], ["Li", "2i", 0.1897, 0.4485, 0.8969], ["Li", "2i", 0.1959, 0.1755, 0.6465], ["Li", "2i", 0.1889, 0.9439, 0.3958], ["Li", "2i", 0.4305, 0.0478, 0.8761], ["Li", "2i", 0.4645, 0.5744, 0.3714], ["Li", "2i", 0.4763, 0.322, 0.1136], ["Ge", "2i", 0.1655, 0.7061, 0.1484], ["Ge", "2i", 0.4427, 0.7907, 0.6342], ["O", "2i", 0.1401, 0.2038, 0.8491], ["O", "2i", 0.1787, 0.7111, 0.3244], ["O", "2i", 0.19, 0.9352, 0.593], ["O", "2i", 0.1929, 0.4859, 0.0905], ["O", "2i", 0.3482, 0.6093, 0.7573], ["O", "2i", 0.363, 0.8376, 0.0343], ["O", "2i", 0.3813, 0.3265, 0.5093], ["O", "2i", 0.3934, 0.1037, 0.278]], "relaxed_in": "r²SCAN", "starting_structure": "a measured one from the Crystallography Open Database"}, "values": {"mean_charges_e": {"K": 0.82, "Li": 0.89, "Ge": 2.36, "O": -1.47}, "mean_basin_volumes_Å3": {"K": 16.8, "Li": 3.1, "Ge": 7.9, "O": 17.1}}, "ground_state": {"method": "r²SCAN", "program": "our DFT code", "energy_above_hull_meV_per_atom": 0, "magnetic_order": "none"}, "run_times": {"this_property": ["Our DFT code, r²SCAN single point with Bader charges (36 atoms, 108 k-points): 27 s on 16 vCPUs (AMD EPYC)."]}}